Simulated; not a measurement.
{"formula": "Mg3Au5", "space_group": "P4/mmm", "property": "relaxed structure and formation energy", "method": {"name": "r²SCAN", "program": "dft", "known_error": "On alloys and other crystals with few anions or none in our tests, it missed measured formation enthalpies by 0.05 eV per atom and volumes by 1.5% on average. Its competing phases and elements may have used any of our builds. Put on one zero, their energies agreed within 0.13 meV per atom in nine of ten, but about one magnetic run in fifty ended in another state."}, "notes": ["A learned potential took the relaxation's first steps, and DFT finished it. No distortion of lower symmetry was looked for, except any that an order of spins or orbitals brings, so the crystal may be unstable against one.", "The values with spin–orbit coupling rest on a further run, with no atom moved. All the others leave it out.", "The hull is built from a list of measured and predicted phases of these elements, in the same method. Most of those were relaxed by a learned potential and then loosely by DFT, which in a few left the potential's cell as it was.", "In our tests the cohesive energies of 22 transition metals missed by 0.4 eV per atom on average, and a compound carries its elements' errors in proportion.", "The states at the Fermi level are averaged over about 0.1 eV.", "A label such as Mg1 counts that element's sites, in the structure's order.", "The formation energy is relative to hcp Mg and fcc Au."], "caution": "Some of these results are doubtful; see the notes after them.", "values": {"formation_energy_eV_per_atom": -0.509, "energy_above_hull_meV_per_atom": 3, "cohesive_energy_eV_per_atom": 3.29, "band_gap_eV": 0.0, "states_at_fermi_level_per_eV_per_atom": 0.28, "unenhanced_sommerfeld_coefficient_mJ_per_K2_per_mol_of_atoms": 0.66, "density_g_per_cm3": 12.54, "volume_Å3_per_atom": 17.51, "magnetic_order": "none", "formation_energy_with_spin_orbit_eV_per_atom": -0.511, "band_gap_with_spin_orbit_eV": 0.0, "states_at_fermi_level_with_spin_orbit_per_eV_per_atom": 0.28, "dimensions_of_bonding": 3, "is_polar": false, "nearest_neighbours_Å": {"Mg–Au": 2.77}, "neighbours": {"Mg1": "10 Au (8 at 2.81 and 2 at 3.07 Å)", "Mg2": "9 Au (4 at 2.77, 4 at 2.88 and 1 at 3.00 Å) and 1 Mg at 3.15 Å", "Au1": "8 Mg at 2.88 Å and 6 Au (2 at 2.94 and 4 at 3.41 Å)", "Au2": "5 Mg (4 at 2.77 and 1 at 3.07 Å) and 5 Au (4 at 2.92 and 1 at 2.94 Å)", "Au3": "5 Mg (4 at 2.81 and 1 at 3.00 Å) and 5 Au (1 at 2.87 and 4 at 2.92 Å)"}, "lowest_mixture_of_other_formulas": [{"formula": "Mg2Au3", "space_group": "I4/mmm", "share_of_atoms": 0.833, "formation_energy_eV_per_atom": -0.533, "structure_is_from": "Alexandria"}, {"formula": "MgAu3", "space_group": "Cmcm", "share_of_atoms": 0.167, "formation_energy_eV_per_atom": -0.408, "structure_is_from": "the Materials Project"}], "energy_above_that_mixture_meV_per_atom": 3}, "structure": {"cell": {"a": 3.413, "c": 12.023}, "sites": [["Mg", "1a", 0, 0, 0], ["Mg", "2h", 0.5, 0.5, 0.3692], ["Au", "1b", 0, 0, 0.5], ["Au", "2g", 0, 0, 0.2557], ["Au", "2h", 0.5, 0.5, 0.1195]], "relaxed_in": "r²SCAN", "before_relaxation": {"source": "a guess, made by putting other elements into another crystal's structure, and relaxing or resizing it with learned potentials", "space_group": "P4/mmm", "cell": {"a": 3.428, "c": 12.02}, "sites": [["Mg", "1a", 0, 0, 0], ["Mg", "2h", 0.5, 0.5, 0.3691], ["Au", "1b", 0, 0, 0.5], ["Au", "2g", 0, 0, 0.2564], ["Au", "2h", 0.5, 0.5, 0.1196]]}}, "notes_on_the_results": {"notes": ["Learned potentials relaxed some other structures of this formula and put them higher, and DFT didn't calculate them, so one may still be lower. The nearest is in space group Cmmm, and is estimated to lie about 10 meV per atom higher.", "The relaxed crystal is itself among the listed phases, one built by analogy with a form of Mg₃Ag₅.", "No lower state came from starting with parallel spins."]}, "run_times": {"relaxation_and_ground_state": ["The learned potential PET-MAD, first guess at the structure, which DFT may not use (8 atoms): 13 s on 4 vCPUs (AMD EPYC).", "r²SCAN single point, 5 runs (8 atoms): from 9 s (200 k-points, light settings) to 16 s (600 k-points) on 4 vCPUs (AMD EPYC), summing to 64 s.", "r²SCAN relaxation (8 atoms, 256 k-points, 5 steps): 18 s on 4 vCPUs (AMD EPYC).", "r²SCAN single point with band energies (8 atoms, 324 k-points, bands at 170 k-points): 17 s on 4 vCPUs (AMD EPYC).", "r²SCAN single point with density of states (8 atoms, 144 k-points, 1,152-point k-mesh for the density of states): 17 s on 4 vCPUs (AMD EPYC).", "r²SCAN+SOC single point with density of states (8 atoms, 144 k-points, 1,152-point k-mesh for the density of states): 23 s on 16 vCPUs (AMD EPYC).", "Together these used 15 vCPU-minutes."]}}